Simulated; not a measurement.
{"defect": "interstitial O", "place": "6.9 Å into the amorphous InGa₃Zn₂O₈ from interface 2, amorphous InGa₃Zn₂O₈ over amorphous Al₂O₃", "stack": "amorphous Al₂O₃ on amorphous InGa₃Zn₂O₈", "series": ["interstitial O in a stack of amorphous Al₂O₃ on amorphous InGa₃Zn₂O₈, by its depth at interface 1, amorphous InGa₃Zn₂O₈ under amorphous Al₂O₃"], "model": "The clean cell has 270 atoms and is 11.0 × 11.0 Å in the plane. It repeats 14 Å of amorphous InGa₃Zn₂O₈ and 11 Å of amorphous Al₂O₃, with no vacuum. The periodic stack has 14 Å of amorphous InGa₃Zn₂O₈ and 11 Å of amorphous Al₂O₃, with two abrupt interfaces and no hydrogen. Both glasses were melted and quenched together, with walls to keep their cations from mixing, on the learned potential NEP89, and then annealed on the learned potential PET-MAD, while a restraint kept the layers from polarising along the normal. This one was chosen from 8 that r²SCAN relaxed, by their energies, gaps, built-in fields and odd coordinations. It was quenched as InGaZnO₄, and Ga then replaced half of the In, evenly in depth and on the sites with fewer neighbours. r²SCAN aged it by keeping whichever of 1022 local disturbances lowered it, and relaxed its atoms and its period at a fixed area. The glass rearranged on that replacement, with atoms moving by up to 2.2 Å, so a site may have other neighbours than in the InGaZnO₄ stack. It is one model of many possible local structures.", "method": "Plane-wave PAW DFT in our DFT code, with waves that fade out about a cutoff of 510 eV and end at 561, the one k-point (¼, ¼, ¼) and 0.01 eV of Gaussian smearing. The meta-GGA r²SCAN and the screened hybrid HSE06 each relaxed all the atoms, at a fixed lattice. The learned potential PET-MAD, which knows no charge, relaxed 107 starts near this site and proposed 32 forms. Rough neutral single points, and then the relaxed states' orbitals, suggested which charges could be stable with the Fermi level between about 0.0 and 3.1 eV on HSE06's scale below. No charge past ±4 was tried, nor past ±2 in a cell that differs from the clean one only by an O atom or an added H. r²SCAN relaxed the likeliest forms, and some that were built by rule, with the charge +2, +1, 0, −1 or −2. In each charge that it held, it also relaxed any new form among the lowest two that another learned potential found from those forms and 32 or more distortions. That search had two rounds, whose starts and forms are counted together, repeats included. The second had more and other distortions, and handed up to twice as many forms to r²SCAN. HSE06 relaxed the lowest of them and further starts, with the charge +2, +1, 0, −1 or −2. Each charge's lowest state was then solved again, in every functional, with a free spin and a search for lower electronic states. A charge counts only if it stays at the defect. Its periodic images are removed by this study's own solution of Komsa and Pasquarello's model, with a Gaussian charge and a fitted dipole between layers of calculated permittivity, lined up at the far atoms. As a check, HSE06 relaxed each state again in a cell of twice the area, without that search. A layer's band edges are calculated apart, in the same functional on a k-mesh, and lined up by the potential at its inner atoms. They are the bulk material's, and lack a thin layer's confinement, though a monolayer's are those of the lone sheet. A crystal's have r²SCAN's shift from spin–orbit coupling, which nothing else has, and a glass's lie in the tails of its bands. No energy has vibrations or temperature.", "known_errors": "Against 10 measured levels of dangling bonds at Si and SiC under SiO₂, HSE06 was 0.58 eV off on average (28% of the gap). That failed our check, as it did no better between like cases than predicting no change. On Si its +1/0 levels were on average 0.31 eV too low (28%), and its 0/−1 levels 0.13 eV too high (12%). On SiC those of a C adatom over a second-layer C, which may not be the measured centre, were 2.01 eV too high (62%). Against 46 measured levels of main-group defects in bulk crystals, placed in the middle of such stacks' channels, HSE06 gave a value for 43, and was 0.13 eV off on average (7% of the gap). That missed our marks, but beat predicting no change between like cases. Against 24 measured levels of transition metals placed likewise, HSE06 was 0.18 eV off on average (13% of the gap). That passed our check. Against 9 measured levels in insulators, which are less surely assigned, HSE06 gave a value for 7, and was 0.54 eV off on average (8% of the insulator's calculated gap), mostly too low. That missed our marks, but beat predicting no change between like cases. Against 36 measured valence offsets at insulators, HSE06 was 0.73 eV off on average (36% of their size), mostly too low. That missed our marks, but beat predicting no change between like cases. HSE06's isotropic hyperfine couplings were a median of 22% from 9 measured ones. That missed our marks, but beat predicting no change between like cases. A 4×4 k-mesh moved r²SCAN's formation energies of seven defects by up to 0.03 eV (about 1%) in a stack on Si that is 12 Å wide, and a Si vacancy's by 0.18 eV (about 5%) in one of 11 Å. The search for forms had one round unless the method says two, and it can miss a lower one, above all in a glass. After one round, a harder search put some charge over 0.1 eV lower in r²SCAN in 18 of 70 random defects, by 0.55 eV on average (19% of those formation energies) and up to 1.3. After two, a third round did so in 8 of 50 others, by 0.47 eV on average (23% of those formation energies) and up to 1.0. A state with fewer than two unpaired electrons had our DFT code's light search for lower electronic states, and its standard one lowered none of 180 such states. In 139 defects, VASP's r²SCAN levels on the same structures differed by 0.02 eV on average (0.8% of the first layer's HSE06 gap).", "notes": ["In charge 0 the atoms ended in different forms in HSE06 and r²SCAN, so part of their difference is one of structure.", "In HSE06's charge −1 and −2 the stack has rebonded well beyond the defect, and an atom over 5 Å away has moved by over 1 Å. Its energy and levels include that rearrangement.", "In HSE06's charge −1 and −2 the added atom has displaced one of the stack's own, which leaves O110 as the interstitial. ", "A cell of twice the area moves HSE06's energy of charge −1 by +0.17 eV, so the values aren't converged to better than that.", "In charge −1 it lies 3.8 Å into the amorphous InGa₃Zn₂O₈ from interface 1, amorphous InGa₃Zn₂O₈ under amorphous Al₂O₃.", "In charge −2 it lies 3.8 Å into the amorphous InGa₃Zn₂O₈ from interface 1, amorphous InGa₃Zn₂O₈ under amorphous Al₂O₃.", "In HSE06 the valence band of amorphous Al₂O₃ reaches into the gap of amorphous InGa₃Zn₂O₈, to 0.42 eV, so a level or a Fermi level under that lies in that band."], "conventions": "Edges, levels and orbitals count from each functional's own valence edge of amorphous InGa₃Zn₂O₈, where that layer comes nearest to the defect. A formation energy has the Fermi level there, and exchanges atoms with O₂ molecules. Atoms keep their numbers in the clean stack. The near atoms' places count from the defect's centre, with z across the layers. Each is at its periodic image nearest that, so a bond may cross the cell's edge. An IAO charge is an atom's charge in our DFT code's intrinsic atomic orbitals. A distortion includes any shift of whole layers against each other, which so small a cell can exaggerate.", "band_edges_eV": {"HSE06": {"amorphous InGa₃Zn₂O₈": {"valence": 0.0, "conduction": 2.86}, "amorphous Al₂O₃": {"valence": 0.42, "conduction": 5.85}}, "HISS": {"amorphous InGa₃Zn₂O₈": {"valence": 0.0, "conduction": 3.81}, "amorphous Al₂O₃": {"valence": 0.37, "conduction": 6.88}}, "TASK": {"amorphous InGa₃Zn₂O₈": {"valence": 0.0, "conduction": 2.71}, "amorphous Al₂O₃": {"valence": 0.31, "conduction": 6.42}}, "r²SCAN": {"amorphous InGa₃Zn₂O₈": {"valence": 0.0, "conduction": 1.71}, "amorphous Al₂O₃": {"valence": 0.38, "conduction": 4.75}}}, "lowest held charges as the Fermi level rises through the gap of amorphous InGa₃Zn₂O₈": {"HSE06": ["+2", "+1", "0", "−2"], "HISS": ["+2", "+1", "0", "−2"], "TASK": ["+2", "+1", "−2"], "r²SCAN": ["+2", "+1", "−2"]}, "charge_transition_levels": [{"charges": "+2/+1", "eV": {"HSE06": 1.2, "HISS": 1.62, "TASK": 0.15, "r²SCAN": 0.22}, "against amorphous InGa₃Zn₂O₈": {"in the gap": ["HSE06", "HISS", "TASK", "r²SCAN"]}, "in_HSE06": {"both_charges_can_be_the_lowest": true, "mass_weighted_distortion_angstrom_root_u": 9.0, "note": "The two charges differ in their bonds, so the distortion and any relaxation energy include that rebonding, which may have a barrier.", "from the edges of amorphous InGa₃Zn₂O₈, eV": {"over_valence": 1.2, "under_conduction": 1.66}, "from the edges of amorphous Al₂O₃, eV": {"over_valence": 0.78, "under_conduction": 4.65}, "eV in a cell of twice the area": 1.12}}, {"charges": "+1/0", "eV": {"HSE06": 1.56, "HISS": 1.94, "TASK": 0.88, "r²SCAN": 0.72}, "against amorphous InGa₃Zn₂O₈": {"in the gap": ["HSE06", "HISS", "TASK", "r²SCAN"]}, "in_HSE06": {"both_charges_can_be_the_lowest": true, "mass_weighted_distortion_angstrom_root_u": 16.1, "note": "The two charges differ in their bonds, so the distortion and any relaxation energy include that rebonding, which may have a barrier.", "from the edges of amorphous InGa₃Zn₂O₈, eV": {"over_valence": 1.56, "under_conduction": 1.3}, "from the edges of amorphous Al₂O₃, eV": {"over_valence": 1.15, "under_conduction": 4.29}, "at the fixed atoms of charge +1": {"vertical_level_eV": 3.68, "relaxation_energy_eV": 2.12}, "eV in a cell of twice the area": 1.55}}, {"charges": "+1/−2", "eV": {"HSE06": 1.63, "HISS": 2.15, "TASK": 0.56, "r²SCAN": 0.68}, "against amorphous InGa₃Zn₂O₈": {"in the gap": ["HSE06", "HISS", "TASK", "r²SCAN"]}}, {"charges": "0/−1", "eV": {"HSE06": 1.98, "HISS": 2.74, "TASK": 0.32, "r²SCAN": 0.7}, "against amorphous InGa₃Zn₂O₈": {"in the gap": ["HSE06", "HISS", "TASK", "r²SCAN"]}, "in_HSE06": {"both_charges_can_be_the_lowest": false, "mass_weighted_distortion_angstrom_root_u": 22.0, "note": "The two charges differ in their bonds, so the distortion and any relaxation energy include that rebonding, which may have a barrier.", "from the edges of amorphous InGa₃Zn₂O₈, eV": {"over_valence": 1.98, "under_conduction": 0.88}, "from the edges of amorphous Al₂O₃, eV": {"over_valence": 1.56, "under_conduction": 3.88}, "eV in a cell of twice the area": 2.15}}, {"charges": "0/−2", "eV": {"HSE06": 1.66, "HISS": 2.25, "TASK": 0.4, "r²SCAN": 0.66}, "against amorphous InGa₃Zn₂O₈": {"in the gap": ["HSE06", "HISS", "TASK", "r²SCAN"]}, "in_HSE06": {"both_charges_can_be_the_lowest": true, "mass_weighted_distortion_angstrom_root_u": 20.2, "note": "The two charges differ in their bonds, so the distortion and any relaxation energy include that rebonding, which may have a barrier.", "from the edges of amorphous InGa₃Zn₂O₈, eV": {"over_valence": 1.66, "under_conduction": 1.2}, "from the edges of amorphous Al₂O₃, eV": {"over_valence": 1.24, "under_conduction": 4.19}, "eV in a cell of twice the area": 1.68}}, {"charges": "−1/−2", "eV": {"HSE06": 1.34, "HISS": 1.76, "TASK": 0.49, "r²SCAN": 0.61}, "against amorphous InGa₃Zn₂O₈": {"in the gap": ["HSE06", "HISS", "TASK", "r²SCAN"]}, "in_HSE06": {"both_charges_can_be_the_lowest": false, "mass_weighted_distortion_angstrom_root_u": 7.4, "note": "The two charges differ in their bonds, so the distortion and any relaxation energy include that rebonding, which may have a barrier.", "from the edges of amorphous InGa₃Zn₂O₈, eV": {"over_valence": 1.34, "under_conduction": 1.52}, "from the edges of amorphous Al₂O₃, eV": {"over_valence": 0.92, "under_conduction": 4.51}, "at the fixed atoms of charge −1": {"vertical_level_eV": 2.89, "relaxation_energy_eV": 1.55}, "at the fixed atoms of charge −2": {"vertical_level_eV": 0.29, "relaxation_energy_eV": 1.05}, "eV in a cell of twice the area": 1.2}}], "U = E(q+1) + E(q−1) − 2E(q), in eV, by q": {"+1": {"HSE06": 0.36, "HISS": 0.32, "TASK": 0.73, "r²SCAN": 0.5}, "0": {"HSE06": 0.41, "HISS": 0.79, "TASK": -0.56, "r²SCAN": -0.01}, "−1": {"HSE06": -0.64, "HISS": -0.98, "r²SCAN": -0.09}}, "charge_states": [{"charge": "+2", "formation_energy_eV": {"HSE06": -1.52, "HISS": -2.49, "r²SCAN": 0.19}, "in_HSE06": {"net_spin_moment_mu_B": 0, "atoms": [{"atom": "O271", "bonds_angstrom": {"O224": 1.39, "O237": 1.463}, "bond_angles_degrees": [107.8], "iao_charge": -0.01}, {"atom": "Ga6", "bonds_angstrom": {"O266": 1.832, "O75": 1.841, "O85": 1.856, "O258": 1.989}, "bond_angles_degrees": [90.1, 95.2, 102.9, 118.1, 118.7, 131.1], "iao_charge": 1.07, "iao_charge_in_the_clean_stack": 1.05}, {"atom": "O224", "bonds_angstrom": {"O271": 1.39, "Zn50": 2.029, "In38": 2.172}, "bond_angles_degrees": [109.3, 112.6, 120.3], "iao_charge": -0.53, "iao_charge_in_the_clean_stack": -0.94}, {"atom": "Ga32", "bonds_angstrom": {"O257": 1.865, "O256": 1.871, "O209": 1.878, "O80": 1.891}, "bond_angles_degrees": [80.0, 98.5, 100.8, 117.1, 117.6, 139.6], "iao_charge": 1.14, "iao_charge_in_the_clean_stack": 1.13}, {"atom": "O135", "bonds_angstrom": {"Al181": 1.76, "Ga5": 1.935, "Ga34": 2.238}, "bond_angles_degrees": [91.6, 130.2, 135.5], "iao_charge": -0.85, "iao_charge_in_the_clean_stack": -0.84}, {"atom": "In33", "bonds_angstrom": {"O247": 2.005, "O243": 2.052, "O242": 2.12, "O237": 2.185}, "bond_angles_degrees": [90.3, 98.2, 108.6, 111.3, 116.7, 125.9], "iao_charge": 1.2, "iao_charge_in_the_clean_stack": 1.18}], "new_bonds_angstrom": {"Ga3–O103": 2.26, "Ga34–O135": 2.24, "Zn56–O241": 2.21, "O224–O271": 1.39, "O237–O271": 1.46}, "broken_bonds_angstrom": {"Ga6–O224": 2.78, "Ga32–O135": 2.68, "In33–O224": 2.98}, "largest_move_of_a_host_atom_angstrom": {"within 5 Å": 0.73, "beyond": 0.43}, "included_correction_for_periodic_images_eV": 0.23, "near_atoms_angstrom": {"O110": [0.45, 0.88, 0.49], "O224": [0.08, -1.92, 0.67], "O271": [1.26, -1.63, 0.0], "Ga24": [-1.97, 0.47, -0.89], "In38": [-0.44, -0.41, 2.15], "O132": [-2.32, -0.35, 0.96], "Ga29": [-0.32, 2.51, 0.47], "O195": [-1.58, -1.18, -1.77], "In21": [2.46, 1.18, -0.12], "Zn50": [-1.58, -2.44, -0.38], "O263": [-2.08, 2.06, 0.15], "O231": [-1.18, 1.41, -2.44], "O104": [-1.22, 1.38, 2.89], "O237": [2.25, -2.65, 0.38], "O241": [1.23, -1.19, 3.1], "Ga10": [-2.78, 1.41, 1.82], "O265": [3.43, -0.33, -1.24], "Ga34": [-0.99, -1.12, -3.7], "O266": [-1.64, -2.1, 3.11], "In33": [1.34, -3.86, -1.2], "O243": [-0.7, -4.1, -1.13], "O258": [-2.78, -3.24, 0.93], "Ga6": [-1.37, -3.7, 2.25], "O75": [0.36, -4.29, 2.02], "O247": [2.39, -3.15, -2.75], "O256": [-2.7, -0.6, -4.14], "O242": [2.25, 5.4, -0.39], "O135": [-0.66, -1.26, -5.91], "O85": [-2.23, -5.21, 2.91], "Ga5": [-0.97, -3.18, -5.89], "Ga32": [-3.34, -1.13, -5.82], "O257": [-2.85, -2.92, -5.75], "Al181": [0.09, -0.25, -7.13], "O80": [-5.17, -0.71, -5.65], "O209": [-3.66, -0.39, -7.52]}}, "change of HSE06's formation energy in a cell of twice the area, eV": 0.09, "higher_forms_without_the_electronic_search": {"r²SCAN": [{"eV_higher": 0.27, "net_spin_moment_mu_B": 0, "new_bonds_angstrom": {"Ga3–O103": 2.18, "Ga34–O135": 2.19, "Zn42–O195": 2.19, "O224–O271": 1.42, "O237–O271": 1.47}, "broken_bonds_angstrom": {"Ga6–O224": 3.71, "Ga32–O135": 2.63, "In38–O224": 3.05}}, {"eV_higher": 0.59, "net_spin_moment_mu_B": 0, "new_bonds_angstrom": {"In33–O131": 2.44, "Ga34–O135": 2.27, "Zn56–O112": 2.16, "O224–O271": 1.46, "O237–O271": 1.45}, "broken_bonds_angstrom": {"Ga32–O135": 2.78, "In33–O224": 3.17, "Zn56–O237": 3.5}}, {"eV_higher": 0.72, "net_spin_moment_mu_B": 0, "new_bonds_angstrom": {"Ga3–O103": 2.3, "In33–O271": 2.22, "Zn54–O87": 2.21, "Zn54–O271": 2.06, "Zn56–O112": 2.22, "O237–O271": 1.32}, "broken_bonds_angstrom": {"In33–O237": 2.97, "Zn54–O237": 2.71}}, {"eV_higher": 1.13, "net_spin_moment_mu_B": 0, "new_bonds_angstrom": {"Ga3–O103": 2.18, "In38–O271": 2.21, "Zn50–O227": 2.16, "O224–O271": 1.29}, "broken_bonds_angstrom": {"In38–O224": 2.84}}]}}, {"charge": "+1", "formation_energy_eV": {"HSE06": -0.32, "HISS": -0.87, "r²SCAN": 0.4}, "in_HSE06": {"net_spin_moment_mu_B": 1, "atoms": [{"atom": "O271", "bonds_angstrom": {"O224": 1.307, "In33": 2.256}, "bond_angles_degrees": [101.4], "iao_charge": -0.15}, {"atom": "O224", "bonds_angstrom": {"O271": 1.307, "Zn50": 2.072, "In38": 2.195}, "bond_angles_degrees": [106.8, 119.0, 120.8], "iao_charge": -0.36, "iao_charge_in_the_clean_stack": -0.94}, {"atom": "Ga6", "bonds_angstrom": {"O266": 1.836, "O75": 1.837, "O85": 1.858, "O258": 1.986}, "bond_angles_degrees": [90.7, 94.1, 105.3, 116.4, 119.5, 129.0], "iao_charge": 1.06, "iao_charge_in_the_clean_stack": 1.05}, {"atom": "In33", "bonds_angstrom": {"O237": 2.036, "O247": 2.052, "O243": 2.136, "O242": 2.197, "O271": 2.256}, "iao_charge": 1.16, "iao_charge_in_the_clean_stack": 1.18}], "new_bonds_angstrom": {"Ga3–O103": 2.18, "In33–O271": 2.26, "O224–O271": 1.31}, "broken_bonds_angstrom": {"Ga6–O224": 2.8, "In33–O224": 2.82}, "largest_move_of_a_host_atom_angstrom": {"within 5 Å": 0.65, "beyond": 0.27}, "hirshfeld_spins": {"O271": 0.56, "O224": 0.33}, "hyperfine_couplings_MHz": [{"atom": "O271", "isotope": "O-17", "isotropic": -50.6, "principal_values": [-262.6, 53.2, 57.6]}, {"atom": "O224", "isotope": "O-17", "isotropic": -38.4, "principal_values": [-164.5, 22.5, 26.9]}, {"atom": "O237", "isotope": "O-17", "isotropic": -12.4, "principal_values": [-36.3, -0.6, -0.1]}, {"atom": "O75", "isotope": "O-17", "isotropic": -3.3, "principal_values": [-6.2, -1.9, -1.8]}], "localised_orbitals": [{"eV": -0.27, "spin": "up", "filling": 1.0, "share_on_the_near_atoms": 0.63, "largest_shares": {"O271": 0.2, "O237": 0.1, "O112": 0.04}}, {"eV": 0.01, "spin": "down", "filling": 1.0, "share_on_the_near_atoms": 0.87, "largest_shares": {"O271": 0.37, "O224": 0.28}}, {"eV": 3.16, "spin": "down", "filling": 0.0, "share_on_the_near_atoms": 0.96, "largest_shares": {"O271": 0.53, "O224": 0.31}}], "included_correction_for_periodic_images_eV": 0.07, "near_atoms_angstrom": {"O110": [0.48, 0.89, 0.59], "O271": [0.83, -1.55, -0.32], "O224": [-0.11, -1.81, 0.55], "Ga24": [-2.01, 0.48, -0.84], "In38": [-0.47, -0.39, 2.18], "O132": [-2.36, -0.29, 1.01], "Ga29": [-0.3, 2.51, 0.54], "O195": [-1.59, -1.18, -1.7], "In21": [2.45, 1.12, -0.11], "O263": [-2.07, 2.08, 0.18], "O231": [-1.16, 1.34], "Zn50": [-1.69, -2.63, -0.51], "O104": [-1.24, 1.41, 2.93], "O241": [1.23, -1.19, 3.07], "Ga10": [-2.8, 1.45, 1.85], "O265": [3.48, -0.38, -1.2], "In33": [1.49, -3.63, -0.89], "O237": [2.72, -2.93, 0.57], "O266": [-1.65, -2.11, 3.08], "O243": [-0.57, -4.1, -1.22], "O258": [-2.81, -3.28, 0.92], "Ga6": [-1.36, -3.7, 2.2], "O75": [0.37, -4.23, 1.86], "O247": [2.34, -3.26, -2.73], "O242": [2.26, 5.37, -0.4], "O85": [-2.21, -5.2, 2.89]}}, "change of HSE06's formation energy in a cell of twice the area, eV": 0.01, "higher_forms_without_the_electronic_search": {"HSE06": [{"eV_higher": 0.09, "net_spin_moment_mu_B": 1, "new_bonds_angstrom": {"Zn54–O87": 2.19, "Zn56–Zn59": 2.58, "Zn56–O112": 2.28, "Zn56–O271": 2.09, "O237–O271": 1.3}, "broken_bonds_angstrom": {"Zn56–O237": 3.01}}], "r²SCAN": [{"eV_higher": 0.12, "net_spin_moment_mu_B": 1, "new_bonds_angstrom": {"Zn54–O87": 2.21, "Zn56–Zn59": 2.58, "Zn56–O112": 2.29, "Zn56–O271": 2.08, "O237–O271": 1.32}, "broken_bonds_angstrom": {"Zn56–O237": 2.98}}, {"eV_higher": 0.25, "net_spin_moment_mu_B": 1, "new_bonds_angstrom": {"Ga39–O72": 2.13, "Zn56–O112": 2.19, "O237–O271": 1.34}, "broken_bonds_angstrom": {"Zn56–O237": 2.66}}, {"eV_higher": 1.04, "net_spin_moment_mu_B": 1, "new_bonds_angstrom": {"In38–O271": 2.17, "Zn56–O271": 2.23, "O224–O271": 1.41}, "broken_bonds_angstrom": {"In38–O224": 2.81}}]}}, {"charge": "0", "formation_energy_eV": {"HSE06": 1.24, "HISS": 1.07, "r²SCAN": 1.12}, "in_HSE06": {"net_spin_moment_mu_B": 0, "atoms": [{"atom": "O271", "bonds_angstrom": {"O110": 1.437, "Ga24": 2.088, "In38": 2.217}, "bond_angles_degrees": [97.7, 101.1, 116.5], "iao_charge": -0.42}, {"atom": "Ga6", "bonds_angstrom": {"O75": 1.824, "O266": 1.857, "O224": 1.867, "O85": 1.884}, "bond_angles_degrees": [92.4, 92.6, 100.7, 103.9, 130.7, 143.3], "iao_charge": 1.07, "iao_charge_in_the_clean_stack": 1.05}, {"atom": "O258", "bonds_angstrom": {"Zn50": 1.901, "Zn41": 1.952, "In23": 2.03}, "bond_angles_degrees": [101.8, 106.2, 130.0], "iao_charge": -1.11, "iao_charge_in_the_clean_stack": -1.04}, {"atom": "In38", "bonds_angstrom": {"O241": 2.062, "O132": 2.191, "O104": 2.199, "O224": 2.204, "O266": 2.217, "O271": 2.217}, "iao_charge": 1.25, "iao_charge_in_the_clean_stack": 1.24}, {"atom": "O110", "bonds_angstrom": {"O271": 1.437, "Ga29": 1.841, "In21": 2.144}, "bond_angles_degrees": [108.1, 120.5, 120.6], "iao_charge": -0.41, "iao_charge_in_the_clean_stack": -0.81}], "new_bonds_angstrom": {"In21–O68": 2.25, "Ga24–O271": 2.09, "In38–O271": 2.22, "O110–O271": 1.44}, "broken_bonds_angstrom": {"Ga6–O258": 2.77, "In38–O110": 2.8}, "largest_move_of_a_host_atom_angstrom": {"within 5 Å": 0.45, "beyond": 0.36}, "included_correction_for_periodic_images_eV": 0.0, "near_atoms_angstrom": {"O271": [0.0, 0.0, 0.0], "O110": [0.75, 1.16, 0.39], "Ga24": [-1.88, 0.35, -0.84], "In38": [-0.56, -0.69, 2.03], "Ga29": [-0.4, 2.59, 0.46], "O195": [-1.6, -1.33, -1.7], "O132": [-2.51, -0.41, 1.06], "O224": [-0.38, -2.59, 0.93], "O263": [-2.07, 1.98, 0.13], "O231": [-1.15, 1.25, -2.48], "In21": [2.78, 1.42, -0.25], "O104": [-1.07, 1.33, 2.71], "Zn50": [-1.87, -2.65, -0.33], "O241": [1.15, -1.04, 3.13], "Ga10": [-2.74, 1.37, 1.82], "O265": [3.4, -0.31, -1.25], "In33": [1.16, -3.39, -0.7], "O266": [-1.69, -2.17, 3.24], "Ga6": [-0.96, -3.64, 2.36], "Zn41": [-3.87, -1.75, 1.84], "O258": [-3.24, -3.3, 0.82], "O75": [0.67, -4.44, 2.53], "O85": [-2.1, -5.06, 2.83], "In23": [-4.26, -4.55, -0.41]}}, "change of HSE06's formation energy in a cell of twice the area, eV": 0.0, "higher_forms_without_the_electronic_search": {"r²SCAN": [{"eV_higher": 0.04, "net_spin_moment_mu_B": 0, "new_bonds_angstrom": {"Ga24–O271": 2.08, "In38–O271": 2.23, "O110–O271": 1.47}, "broken_bonds_angstrom": {"Ga6–O258": 2.68, "In38–O110": 2.76}}, {"eV_higher": 0.13, "net_spin_moment_mu_B": 0, "new_bonds_angstrom": {"In21–O271": 2.17, "Ga24–O110": 2.12, "Ga29–O104": 2.22, "Ga29–O261": 2.25, "In38–O271": 2.2, "Ga39–O72": 2.22, "O110–O271": 1.48}, "broken_bonds_angstrom": {"In21–O110": 2.5, "In38–O110": 2.91}}, {"eV_higher": 0.16, "net_spin_moment_mu_B": 0, "new_bonds_angstrom": {"Ga2–O271": 2.08, "In21–O271": 2.45, "Ga24–O110": 2.23, "Ga29–O104": 2.3, "Ga29–O261": 2.16, "Ga39–O72": 2.05, "O237–O271": 1.48}}, {"eV_higher": 0.27, "net_spin_moment_mu_B": 0, "new_bonds_angstrom": {"Ga3–O103": 2.29, "In21–O271": 2.27, "Ga24–O110": 2.17, "Ga29–O104": 2.27, "Ga29–O261": 2.21, "Ga39–O72": 2.18, "O237–O271": 1.52}, "broken_bonds_angstrom": {"Ga6–O258": 2.69}}, {"eV_higher": 0.32, "net_spin_moment_mu_B": 0, "new_bonds_angstrom": {"Ga2–O271": 2.08, "Ga39–O72": 2.2, "Zn56–O271": 2.06, "O237–O271": 1.5}, "broken_bonds_angstrom": {"Zn56–O237": 2.33}}, {"eV_higher": 0.37, "net_spin_moment_mu_B": 0, "new_bonds_angstrom": {"In33–O271": 2.21, "Zn54–O271": 1.95, "O237–O271": 1.52}, "broken_bonds_angstrom": {"Zn54–O237": 2.5}}, {"eV_higher": 0.42, "net_spin_moment_mu_B": 0, "new_bonds_angstrom": {"Ga3–O103": 2.15, "In31–O75": 2.24, "In33–O271": 2.37, "In38–O271": 2.24, "Ga39–O72": 2.22, "Zn50–O271": 2.0, "Zn56–O224": 2.26, "O82–Al176": 2.12, "O224–O271": 1.49}, "broken_bonds_angstrom": {"Ga6–O258": 3.39, "In38–O224": 3.1, "Zn50–O224": 2.85, "Zn56–O75": 3.1, "O82–Al149": 2.71}}, {"eV_higher": 0.77, "net_spin_moment_mu_B": 0, "new_bonds_angstrom": {"In38–O271": 2.06, "Zn56–O271": 2.11, "Zn59–O90": 2.28, "O82–Al176": 2.19, "O224–O271": 1.47}, "broken_bonds_angstrom": {"In38–O224": 2.89, "O82–Al149": 2.54}}, {"eV_higher": 1.04, "net_spin_moment_mu_B": 2, "new_bonds_angstrom": {"Ga2–O271": 1.96, "In21–O271": 2.3, "Ga24–O110": 2.1, "Ga29–O104": 2.23, "Ga29–O261": 2.22, "In38–O271": 2.29, "Ga39–O72": 2.01, "Zn60–O95": 2.17, "O82–Al176": 2.16}, "broken_bonds_angstrom": {"Ga6–O258": 2.66, "O82–Al149": 2.56}}]}}, {"charge": "−1", "formation_energy_eV": {"HSE06": 3.22, "HISS": 3.81, "r²SCAN": 1.82}, "in_HSE06": {"net_spin_moment_mu_B": 1, "atoms": [{"atom": "O271", "bonds_angstrom": {"Ga29": 1.861, "In21": 2.124, "In38": 2.3}, "bond_angles_degrees": [98.5, 107.3, 127.5], "iao_charge": -0.79}, {"atom": "O224", "bonds_angstrom": {"Zn50": 2.027, "Ga6": 2.044, "In38": 2.283, "In33": 2.499}, "bond_angles_degrees": [87.1, 91.6, 95.2, 114.7, 116.8, 139.9], "iao_charge": -0.65, "iao_charge_in_the_clean_stack": -0.94}, {"atom": "O75", "bonds_angstrom": {"Ga6": 1.889, "In36": 2.116, "Zn56": 2.214}, "bond_angles_degrees": [95.6, 124.0, 139.3], "iao_charge": -0.81, "iao_charge_in_the_clean_stack": -0.94}, {"atom": "In21", "bonds_angstrom": {"O265": 2.094, "O271": 2.124, "O203": 2.129, "O72": 2.142, "O261": 2.216}, "iao_charge": 1.27, "iao_charge_in_the_clean_stack": 1.27}, {"atom": "O110", "bonds_angstrom": {"Ga39": 1.845, "Ga2": 1.929, "Zn43": 2.027}, "bond_angles_degrees": [95.2, 99.8, 163.7], "iao_charge": -0.94, "iao_charge_in_the_clean_stack": -0.81}, {"atom": "Ga29", "bonds_angstrom": {"O271": 1.861, "O245": 1.873, "O64": 1.883, "O263": 1.893, "O261": 2.28}, "iao_charge": 1.07, "iao_charge_in_the_clean_stack": 1.08}, {"atom": "In38", "bonds_angstrom": {"O241": 2.052, "O104": 2.097, "O132": 2.223, "O224": 2.283, "O271": 2.3, "O266": 2.303}, "iao_charge": 1.24, "iao_charge_in_the_clean_stack": 1.24}, {"atom": "Ga39", "bonds_angstrom": {"O110": 1.845, "O70": 1.926, "O261": 1.926, "O218": 1.974}, "bond_angles_degrees": [88.8, 92.5, 99.2, 100.9, 103.5, 153.9], "iao_charge": 1.04, "iao_charge_in_the_clean_stack": 1.09}], "new_bonds_angstrom": {"Ga2–O110": 1.93, "In21–O271": 2.12, "Ga29–O261": 2.28, "Ga29–O271": 1.86, "In38–O271": 2.3, "Ga39–O110": 1.85, "Zn43–O110": 2.03, "Zn53–O102": 1.99, "Zn56–O241": 2.06, "O82–Al176": 2.06}, "broken_bonds_angstrom": {"In21–O110": 3.62, "Ga29–O110": 3.43, "In38–O110": 2.9, "Ga39–O102": 2.46, "Zn53–O129": 2.84, "Zn53–O253": 3.12, "O82–Al149": 2.68}, "largest_move_of_a_host_atom_angstrom": {"within 5 Å": 3.1, "beyond": 1.16}, "hirshfeld_spins": {"O224": 0.61, "O75": 0.28}, "hyperfine_couplings_MHz": [{"atom": "O224", "isotope": "O-17", "isotropic": -56.4, "principal_values": [-263.6, 46.6, 47.8]}, {"atom": "O75", "isotope": "O-17", "isotropic": -68.0, "principal_values": [-164.9, -20.2, -18.9]}, {"atom": "Zn50", "isotope": "Zn-67", "isotropic": -22.7, "principal_values": [-27.6, -23.9, -16.5]}, {"atom": "In36", "isotope": "In-115", "isotropic": 1.1, "principal_values": [-8.2, -7.2, 18.6]}], "localised_orbitals": [{"eV": 2.52, "spin": "down", "filling": 0.0, "share_on_the_near_atoms": 0.61, "largest_shares": {"O224": 0.53, "O75": 0.25}}], "included_correction_for_periodic_images_eV": 0.02, "near_atoms_angstrom": {"O271": [0.26, 0.78, 0.3], "Ga24": [-1.91, 0.51, -0.81], "In38": [-0.55, -0.44, 2.07], "O195": [-1.4, -1.13, -1.65], "O224": [-0.43, -2.31, 0.77], "In21": [2.3, 1.15, -0.19], "Ga29": [-0.29, 2.54, 0.54], "O132": [-2.45, -0.33, 0.93], "O263": [-2.1, 2.11, 0.19], "O231": [-1.17, 1.38, -2.47], "Zn50": [-1.97, -2.53, -0.53], "O241": [1.07, -1.31, 2.99], "O104": [-1.41, 1.28, 2.9], "O203": [1.96, 2.3, -1.95], "O265": [3.38, -0.31, -1.24], "O261": [1.91, 3.0, 0.97], "In33": [1.14, -3.46, -0.8], "O72": [3.33, 0.59, 1.6], "Ga10": [-2.91, 1.51, 1.84], "O110": [1.37, 1.35, 3.3], "O64": [-0.09, 3.81, -0.84], "Ga2": [2.58, -0.15, 3.22], "O266": [-1.84, -2.03, 3.13], "Zn56": [2.09, -2.95, 2.27], "O245": [-0.56, 3.84, 1.85], "Ga6": [-1.49, -3.5, 2.05], "O75": [0.27, -4.15, 1.85], "Ga39": [2.6, 2.59, 2.72], "Zn43": [2.58, 3.77], "In36": [1.29, 5.01, 1.62], "O70": [1.55, 3.97, 3.55], "O218": [4.36, 3.49, 2.73]}}, "higher_forms_without_the_electronic_search": {"r²SCAN": [{"eV_higher": 0.49, "net_spin_moment_mu_B": 1, "new_bonds_angstrom": {"Ga2–O271": 1.81, "Ga3–O103": 2.29, "Ga6–O241": 1.89, "Ga13–O75": 2.09, "In21–O271": 2.24, "Ga24–O110": 2.12, "In38–O271": 2.03, "Ga39–O72": 2.06, "Zn56–O241": 1.93, "Zn60–O95": 2.24, "Zn60–O263": 2.24, "O82–Al176": 2.07}, "broken_bonds_angstrom": {"Ga2–O241": 3.42, "Ga6–O258": 2.76, "Ga10–O129": 3.02, "In38–O241": 2.69, "Zn56–O75": 3.34, "O82–Al149": 2.7}}, {"eV_higher": 0.7, "net_spin_moment_mu_B": 1, "new_bonds_angstrom": {"Ga2–O271": 1.96, "In21–O271": 2.17, "Ga24–O110": 2.03, "Ga29–O104": 2.17, "Ga29–O261": 2.17, "In38–O271": 2.29, "Ga39–O72": 1.98, "Zn60–O95": 2.18, "O82–Al176": 2.11}, "broken_bonds_angstrom": {"Ga6–O258": 2.75, "O82–Al149": 2.63}}]}}, {"charge": "−2", "formation_energy_eV": {"HSE06": 4.56, "HISS": 5.57}, "in_HSE06": {"net_spin_moment_mu_B": 0, "atoms": [{"atom": "O271", "bonds_angstrom": {"Ga29": 1.825, "In21": 2.133, "In38": 2.283}, "bond_angles_degrees": [103.7, 107.5, 129.2], "iao_charge": -0.8}, {"atom": "In21", "bonds_angstrom": {"O265": 2.126, "O271": 2.133, "O72": 2.134, "O203": 2.157, "O261": 2.16}, "iao_charge": 1.26, "iao_charge_in_the_clean_stack": 1.27}, {"atom": "O110", "bonds_angstrom": {"Ga39": 1.869, "Ga2": 1.896, "Zn43": 2.023}, "bond_angles_degrees": [95.0, 99.7, 164.8], "iao_charge": -0.95, "iao_charge_in_the_clean_stack": -0.81}, {"atom": "Ga29", "bonds_angstrom": {"O271": 1.825, "O263": 1.855, "O245": 1.86, "O64": 1.872}, "bond_angles_degrees": [93.5, 100.5, 100.7, 102.2, 119.0, 135.5], "iao_charge": 1.07, "iao_charge_in_the_clean_stack": 1.08}, {"atom": "In38", "bonds_angstrom": {"O241": 2.079, "O104": 2.117, "O224": 2.165, "O132": 2.263, "O271": 2.283, "O266": 2.33}, "iao_charge": 1.23, "iao_charge_in_the_clean_stack": 1.24}, {"atom": "Zn53", "bonds_angstrom": {"O74": 1.904, "O81": 1.999, "O218": 2.001, "O102": 2.011}, "bond_angles_degrees": [83.8, 87.6, 102.2, 112.0, 119.7, 148.0], "iao_charge": 1.52, "iao_charge_in_the_clean_stack": 1.52}, {"atom": "O129", "bonds_angstrom": {"Ga13": 1.797, "Ga10": 1.976, "Zn60": 1.98}, "bond_angles_degrees": [98.6, 110.0, 123.5], "iao_charge": -0.95, "iao_charge_in_the_clean_stack": -1.01}, {"atom": "O253", "bonds_angstrom": {"Ga18": 1.823, "Ga8": 1.852, "Zn44": 2.044}, "bond_angles_degrees": [94.7, 130.5, 130.6], "iao_charge": -0.92, "iao_charge_in_the_clean_stack": -0.94}], "new_bonds_angstrom": {"Ga2–O110": 1.9, "In21–O271": 2.13, "Ga29–O271": 1.82, "In38–O271": 2.28, "Ga39–O110": 1.87, "Zn43–O110": 2.02, "Zn53–O102": 2.01, "Zn56–O241": 2.05, "Zn59–O90": 2.24, "O82–Al176": 2.04}, "broken_bonds_angstrom": {"In21–O110": 3.58, "Ga29–O110": 3.56, "In38–O110": 2.96, "Zn53–O129": 2.78, "Zn53–O253": 3.1, "O82–Al149": 2.68}, "largest_move_of_a_host_atom_angstrom": {"within 5 Å": 3.1, "beyond": 1.04}, "included_correction_for_periodic_images_eV": 0.21, "near_atoms_angstrom": {"O271": [0.36, 0.81, 0.3], "In38": [-0.52, -0.52, 1.92], "Ga24": [-2.08, 0.47, -0.87], "O224": [-0.42, -2.32, 0.71], "Ga29": [-0.4, 2.46, 0.47], "O195": [-1.53, -1.14, -1.73], "O132": [-2.52, -0.34, 0.87], "In21": [2.41, 1.24, -0.13], "O263": [-2.17, 2.06, 0.13], "O231": [-1.24, 1.37, -2.48], "Zn50": [-1.95, -2.48, -0.47], "O104": [-1.37, 1.19, 2.83], "O241": [1.06, -1.4, 2.96], "O265": [3.37, -0.31, -1.23], "In33": [1.07, -3.4, -0.63], "O203": [1.99, 2.32, -1.95], "Ga10": [-2.91, 1.45, 1.84], "O72": [3.38, 0.44, 1.59], "O110": [1.39, 1.26, 3.3], "O64": [-0.07, 3.75, -0.85], "O261": [2.21, 3.0, 1.1], "Ga2": [2.54, -0.24, 3.14], "O266": [-1.81, -2.08, 3.08], "O245": [-0.53, 3.72, 1.83], "Zn43": [-0.15, 2.5, 3.72], "Ga39": [2.71, 2.53, 2.91], "O81": [-4.74, 1.09, 2.01], "Ga13": [-2.23, 4.46, 1.67], "O129": [-3.54, 3.31, 2.1], "O102": [3.78, 1.22, 4.21], "O74": [-3.85, 1.41, 4.44], "Zn60": [-5.25, 3.18, 1.11], "O218": [4.49, 3.52, 2.83], "Zn44": [-3.0, 2.89, 5.31], "Zn53": [-5.46, 2.01, 3.63], "Ga18": [-3.56, -4.92, 3.96], "O253": [-4.08, 4.54, 4.78], "Ga8": [-5.46, 4.21, 5.98]}}, "change of HSE06's formation energy in a cell of twice the area, eV": 0.03, "higher_forms_without_the_electronic_search": {"r²SCAN": [{"eV_higher": 0.32, "net_spin_moment_mu_B": 0, "new_bonds_angstrom": {"Ga2–O271": 1.82, "Ga3–O103": 2.26, "Ga6–O241": 1.87, "Ga13–O75": 2.06, "Ga18–O129": 2.28, "In21–O271": 2.2, "Ga24–O110": 2.12, "In38–O271": 2.04, "Ga39–O72": 2.04, "Zn56–O241": 1.93, "Zn60–O95": 2.22, "Zn60–O263": 2.22, "O82–Al176": 2.04}, "broken_bonds_angstrom": {"Ga2–O241": 3.37, "Ga6–O258": 2.86, "Ga10–O129": 3.18, "In38–O241": 2.52, "Zn56–O75": 3.32, "O82–Al149": 2.73}}, {"eV_higher": 0.37, "net_spin_moment_mu_B": 0, "new_bonds_angstrom": {"Ga2–O110": 1.95, "In21–O271": 2.17, "Ga29–O261": 2.09, "Ga29–O271": 1.87, "Ga37–O261": 2.21, "In38–O271": 2.26, "Ga39–O110": 1.85, "Zn43–O110": 2.04, "Zn56–O241": 2.09, "O82–Al176": 2.11}, "broken_bonds_angstrom": {"In21–O110": 3.48, "Ga29–O110": 3.34, "In38–O110": 3.03, "Ga39–O261": 3.12, "O82–Al149": 2.59}}, {"eV_higher": 0.73, "net_spin_moment_mu_B": 0, "new_bonds_angstrom": {"Ga2–O110": 1.93, "Ga15–O203": 2.02, "In21–O237": 2.16, "In21–O271": 2.01, "Ga29–O261": 2.01, "Ga29–O271": 1.9, "In38–O271": 2.34, "Ga39–O110": 1.86, "Zn43–O110": 2.02, "Zn49–O88": 2.13, "Zn53–O102": 2.0, "Zn56–O241": 2.05, "O82–Al176": 2.06}, "broken_bonds_angstrom": {"In21–O110": 3.55, "In21–O203": 3.42, "In21–O261": 3.23, "Ga29–O110": 3.31, "In38–O110": 2.97, "Ga39–O102": 2.53, "Zn49–O80": 2.54, "Zn53–O129": 2.82, "Zn53–O253": 3.17, "O82–Al149": 2.68}}, {"eV_higher": 1.01, "net_spin_moment_mu_B": 0, "new_bonds_angstrom": {"Ga2–O271": 1.85, "Ga3–O103": 2.19, "In21–O271": 2.05, "Ga24–O110": 2.04, "In38–O271": 2.12, "Ga39–O72": 1.94, "Zn56–O241": 2.15, "O82–Al176": 2.08}, "broken_bonds_angstrom": {"Ga6–O258": 2.63, "Ga10–O129": 3.12, "In21–O72": 3.24, "O82–Al149": 2.66}}, {"eV_higher": 1.08, "net_spin_moment_mu_B": 0, "new_bonds_angstrom": {"Ga2–O271": 1.88, "In21–O271": 2.07, "Ga24–O110": 1.97, "Ga29–O104": 2.19, "Ga29–O261": 2.2, "In38–O271": 2.14, "Ga39–O72": 1.95, "Zn60–O95": 2.2, "O82–Al176": 2.08}, "broken_bonds_angstrom": {"Ga6–O258": 2.79, "Zn53–O253": 2.44, "O82–Al149": 2.66}}]}}], "agreement_of_the_functionals": {"formation_energies_of_one_sign": "3 of 5"}, "run_times": ["r²SCAN relaxation in our DFT code, 44 runs (270 to 271 atoms): 85 to 1,191 s each on 16 vCPUs (AMD EPYC, AMD EPYC 9755, Intel Xeon, Intel Xeon 6975P-C).", "search of the defect's forms with the learned potential PET-MAD, 2 runs (271 atoms): 443 to 833 s each on 16 vCPUs (AMD EPYC).", "r²SCAN single point with a search for lower states in our DFT code, 9 runs (270 to 271 atoms): 137 to 348 s each on 16 vCPUs (AMD EPYC, Intel Xeon).", "r²SCAN rough single points on the proposed forms in our DFT code, 8 runs (271 atoms): 121 to 345 s each on 16 vCPUs (AMD EPYC, Intel Xeon).", "r²SCAN relaxation in our DFT code, 4 runs (271 atoms): 14 to 45 s each on one H100.", "relaxations with a learned potential, and not DFT, 10 runs (271 atoms): 9 to 20 s each on one shared H100.", "HSE06 relaxation in our DFT code, 2 runs (270 to 540 atoms): 25 to 29 s each on one H200.", "HSE06 single point with a search for lower states in our DFT code, 9 runs (270 to 271 atoms): 588 to 8,116 s each on 32 vCPUs (AMD EPYC, Intel Xeon).", "HSE06 relaxation in our DFT code, 4 runs (271 atoms): 453 to 1,117 s each on 16 vCPUs (AMD EPYC, Intel Xeon).", "HSE06 relaxation in our DFT code, 3 runs (271 atoms): 733 to 976 s each on 32 vCPUs (AMD EPYC, Intel Xeon).", "HISS single point with a search for lower states in our DFT code, 6 runs (270 to 271 atoms): 559 to 2,463 s each on 32 vCPUs (AMD EPYC, Intel Xeon).", "TASK single point with a search for lower states in our DFT code, 6 runs (270 to 271 atoms): 145 to 818 s each on 16 vCPUs (AMD EPYC, Intel Xeon).", "HSE06 relaxation in our DFT code, 5 runs (541 atoms): 43 to 105 s each on one H100."]}